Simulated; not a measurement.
{"formula": "C14H15N3", "space_group": "P-1", "property": "refractive index and optical absorption", "method": {"name": "r²SCAN+rVV10 by independent particles, moved to HSE06's gap, without excitons, local fields, phonons or spin–orbit coupling", "program": "dft", "known_error": "In our tests on three crystals of molecules or rare-gas atoms the refractive index was 6 to 9% too high, partly because their relaxed cells are denser than the measured ones."}, "notes": ["Local fields, which are strong in a molecule or a molecular ion, would lower the index most along its bonds, and can halve the birefringence.", "The onsets rest on HSE06's gap, which is too narrow in such crystals, and leave out excitons, which lower a real edge and so take back much of that error, or reverse it. In our two tests, that gap lay 0.3 and 0.4 eV above the measured edge of absorption.", "Coordinates of k are in the reciprocal axes of the conventional cell."], "caution": "The crystal's structure or ground state is in some doubt; see the notes after the results.", "values": {"refractive_index_at_long_wavelengths": 1.86, "electronic_permittivity": 3.52, "refractive_index_at_589_nm": 2.02, "refractive_index_at_589_nm_by_polarisation": {"at 33° from b": 1.65, "at 24° from a": 2.02, "at 47° from c": 2.23}, "birefringence_at_long_wavelengths": 0.557, "birefringence_at_589_nm": 0.58, "abbe_number": null, "onset_of_direct_absorption_at_1_per_μm_eV": 1.98, "onset_above_band_gap_eV": 0.07, "onset_of_direct_absorption_at_10_per_μm_eV": 2.08, "direct_absorption_at_589_nm_per_μm": 11, "efficiency_of_an_ideal_solar_cell_0.5_μm_thick_by_direct_absorption_percent": 16.0}, "structure": {"cell": {"a": 8.031, "b": 9.063, "c": 9.695, "alpha": 63.62, "beta": 65.31, "gamma": 76.9}, "sites": [["C", "2i", 0.001, 0.0972, 0.1749], ["C", "2i", 0.0454, 0.4293, 0.7227], ["C", "2i", 0.0813, 0.6115, 0.6174], ["C", "2i", 0.1569, -0.0002, 0.2061], ["C", "2i", 0.1999, 0.0098, 0.3295], ["C", "2i", 0.2561, 0.9097, 0.1128], ["C", "2i", 0.2612, 0.3978, 0.906], ["C", "2i", 0.2723, 0.2382, 0.6035], ["C", "2i", 0.3149, 0.3111, 0.8018], ["C", "2i", 0.3596, 0.3769, 1.0019], ["C", "2i", 0.4209, 0.8066, 0.1125], ["C", "2i", 0.4127, 0.3318, 0.4351], ["C", "2i", 0.4828, 0.7257, 0.0039], ["C", "2i", 0.479, 0.2127, 0.7911], ["H", "2i", 0.0484, 0.3158, 0.3761], ["H", "2i", -0.0353, 0.3876, 0.6808], ["H", "2i", -0.0375, 0.41, 0.8516], ["H", "2i", 0.1563, 0.6594, 0.6589], ["H", "2i", 0.162, 0.632, 0.4881], ["H", "2i", 0.1417, 0.4819, 0.912], ["H", "2i", 0.1513, 0.221, 0.5893], ["H", "2i", 0.2008, 0.9167, 0.025], ["H", "2i", 0.3132, 0.4433, 0.0819], ["H", "2i", 0.3273, 0.1139, 0.6604], ["H", "2i", 0.3526, 0.4476, 0.3666], ["H", "2i", 0.406, 0.7428, 0.9284], ["H", "2i", 0.4722, 0.8503, 0.2913], ["H", "2i", 0.4719, 0.6384, 0.5518], ["H", "2i", 0.466, 0.2567, 0.362], ["N", "2i", 0.1239, 0.8229, 0.8549], ["N", "2i", 0.2321, 0.0191, 0.4311], ["N", "2i", 0.2097, 0.3202, 0.7178]], "relaxed_in": "r²SCAN+rVV10", "starting_structure": "a measured one from the Crystallography Open Database"}, "ground_state": {"method": "r²SCAN+rVV10", "program": "dft", "energy_above_hull_meV_per_atom": 217, "magnetic_order": "none"}, "notes_on_the_results": {"notes": ["Every transition is moved up by 0.70 eV, which makes the least direct gap 1.98 eV, as in HSE06. The band gap in HSE06 is 1.92 eV, and without phonons nothing is absorbed between the two.", "The transition across r²SCAN+rVV10's least direct gap, at the zone-boundary point k = (0.5, 0.5, 0.5), is weak: its Kane energy 2|p|²/m is 0.07 eV, as a mean over polarisations. The first transition at that point whose mean Kane energy is 1 eV or more lies 1.60 eV higher.", "Some polarisation reaches 1 per μm at 1.98 eV, but from 2.69 to 3.42 eV none does, and only at 4.57 eV do they all. The first polarisation lies at 28° from b and the last at 60° from b, 71° apart. In between, the strongest absorption falls back to 0.00 per μm, at 2.80 eV.", "Up to 9 eV, the mean ε₂, smoothed by 0.1 eV, has 7 peaks, of which the lowest in energy and the most prominent are 1.3 at 2.1 eV, 4.7 at 3.6 eV, 3.8 at 3.9 eV and 2.4 at 6.7 eV.", "Light of 589 nm lies above the direct gap, so the index there is the real part of a complex one, which we haven't tested and which can change fast with the wavelength. The mean index doesn't rise from 656 nm to 486, where it is 2.06 and 2.00, so it has no Abbe number.", "The mean indices, the absorption, its onsets and the efficiency are from n and k averaged over the three principal polarisations, whose permittivities are the eigenvalues of the complex tensor. The electronic permittivity is the mean of those eigenvalues in the static limit, and so needn't be the mean index squared. At 589 nm the three polarisations have indices of 1.73, 2.04 and 2.30, and coefficients 4πk/λ of 1.6, 0.32 and 30 per μm. The principal polarisations aren't all linear here, so their indices differ from those of linear ones, which give the birefringence. The onsets that are given for single polarisations are for linear ones, which needn't be these. Where the polarisations differ much, a real film or powder can be far from their mean, depending on its grains' size and orientation.", "Sunlight (AM1.5G) offers 16.6 mA/cm² above the band gap of 1.92 eV, of which a film 500 nm thick on a mirror, with no reflection at its front, absorbs 10.8 by direct transitions. With only the radiative loss of a perfect absorber with that gap, a film's efficiency would be 16.0%.", "At photon energies where a polarisation has a negative ε₁ and an ε₂ under 0.05, it reflects light and hardly absorbs it, so its k counts as zero in the absorption, the onsets and the efficiency.", "The remaining notes are on the crystal's structure and ground state.", "Its volume ends 10% smaller and its cell's a ends 8% shorter than in the measured structure from which it began. The calculation leaves out thermal and zero-point expansion.", "In our tests on crystals of molecules, so narrow a gap in r²SCAN+rVV10 was typically 25 to 40% narrower than HSE06's, which may itself be too narrow."]}, "run_times": {"this_property": ["HSE06 single point with band energies (64 atoms, 3×3×3 k-mesh, bands at 7 k-points): 40 s on 32 vCPUs (Intel Xeon).", "r²SCAN+rVV10 single point with independent-particle optics (64 atoms, 36 k-points, 232 bands, k·p interpolation between the k-points): 52 s on 16 vCPUs (Intel Xeon).", "r²SCAN+rVV10 single point with independent-particle optics (64 atoms, 36 k-points, 1 k-point for the optics, 76 empty bands): 47 s on 16 vCPUs (Intel Xeon).", "Together these used 48 vCPU-minutes."]}}